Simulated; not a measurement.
{"formula": "C12H13ClN2O", "space_group": "Pmn2_1", "property": "relaxed structure and formation energy", "method": {"name": "r²SCAN+rVV10", "program": "dft", "known_error": "On molecular and organic crystals with hydrogen in our tests, none with a Hubbard U, it put 14 formation energies 0.1 eV per atom below their measured enthalpies, and made volumes 5% too small, on average. Its competing phases and elements may have used any of our builds. Put on one zero, their energies agreed within 0.13 meV per atom in nine of ten, but about one magnetic run in fifty ended in another state."}, "notes": ["The hull is built from a list of measured and predicted phases of these elements, in the same method. Most of those were relaxed by a learned potential and then loosely by DFT, which in a few left the potential's cell as it was.", "The formation energy leaves out zero-point energy, which matters with so much hydrogen, and in our tests those of compounds rich in N–H bonds lay 0.06 to 0.19 eV per atom below their measured enthalpies.", "The cohesive energy is relative to free atoms, and not to free molecules.", "An organic compound can lie far above the hull and still keep, since its bonds change only over high barriers.", "The groups are judged by their atoms' distances, and leave out bonds to metals.", "A label such as C1 counts that element's sites, in the structure's order.", "The formation energy is relative to graphite, H₂ molecules, O₂ molecules, N₂ molecules and Cl₂ molecules.", "Our list of phases has no other structure of this formula, so none was compared.", "In a crystal of molecules, the gap in r²SCAN+rVV10 was typically 35 to 45% narrower than by G₀W₀ in our tests."], "caution": "Some of these results are doubtful; see the notes after them.", "structure": {"cell": {"a": 6.587, "b": 12.255, "c": 7.109}, "sites": [["C", "2a", 0, 0.0066, -0.0552], ["C", "2a", 0, 0.3646, 0.3614], ["C", "2a", 0, 0.4815, 0.3094], ["C", "2a", 0, 0.5666, 0.4368], ["C", "2a", 0, 0.6078, 0.0508], ["C", "2a", 0, 0.6733, 0.3718], ["C", "2a", 0, 0.7684, 0.5], ["C", "2a", 0, 0.8014, 0.1062], ["C", "4b", 0.1826, 0.9546, -0.0146], ["C", "4b", 0.1839, 0.8514, 0.0665], ["H", "2a", 0, 0.088, 0.8845], ["H", "2a", 0, 0.3554, 0.5139], ["H", "2a", 0, 0.4403, 0.0259], ["H", "2a", 0, 0.5511, 0.5866], ["H", "2a", 0, 0.7413, 0.6455], ["H", "4b", 0.1351, 0.8177, 0.4735], ["H", "4b", 0.1333, 0.3247, 0.301], ["H", "4b", 0.1763, 0.1904, 0.6021], ["H", "4b", 0.1748, 0.0055, 0.4531], ["O", "2a", 0, 0.6251, 0.8822], ["N", "2a", 0, 0.5048, 0.1247], ["N", "2a", 0, 0.6921, 0.1838], ["Cl", "2a", 0, 0.3125, 0.8606]], "relaxed_in": "r²SCAN+rVV10", "before_relaxation": {"source": "a measured one from the Crystallography Open Database", "space_group": "Pmn2_1", "cell": {"a": 6.801, "b": 12.199, "c": 7.327}, "sites": [["C", "2a", 0, 0.0173, 0], ["C", "2a", 0, 0.3583, 0.3383], ["C", "2a", 0, 0.4789, 0.2983], ["C", "2a", 0, 0.5599, 0.4296], ["C", "2a", 0, 0.613, 0.0596], ["C", "2a", 0, 0.6685, 0.376], ["C", "2a", 0, 0.7586, 0.5104], ["C", "2a", 0, 0.8058, 0.1311], ["C", "4b", 0.1736, 0.9628, 0.0296], ["C", "4b", 0.1767, 0.8557, 0.0965], ["H", "2a", 0, 0.0904, 0.9544], ["H", "2a", 0, 0.347, 0.4656], ["H", "2a", 0, 0.4473, 0.0629], ["H", "2a", 0, 0.5412, 0.5557], ["H", "2a", 0, 0.7286, 0.6303], ["H", "4b", 0.114, 0.8023, 0.494], ["H", "4b", 0.1203, 0.3271, 0.2976], ["H", "4b", 0.2023, 0.1812, 0.6172], ["H", "4b", 0.2059, 0.0011, 0.5044], ["O", "2a", 0, 0.6353, 0.8982], ["N", "2a", 0, 0.5071, 0.1226], ["N", "2a", 0, 0.6931, 0.1959], ["Cl", "2a", 0, 0.3269, 0.8374]]}}, "values": {"formation_energy_eV_per_atom": -0.18, "energy_above_hull_meV_per_atom": 173, "cohesive_energy_eV_per_atom": 4.89, "band_gap_eV": 2.96, "gap_is_direct": false, "least_direct_gap_eV": 2.97, "density_g_per_cm3": 1.37, "volume_Å3_per_atom": 9.89, "magnetic_order": "none", "covalent_groups_of_non_metals_per_formula_unit": {"C12H13N2O": 1}, "dimensions_of_bonding": 0, "is_polar": true, "nearest_neighbours_Å": {"H–N": 1.06, "C–H": 1.08, "C–O": 1.22, "C–N": 1.34, "H–Cl": 1.96}, "neighbours": {"C1, C4, C9 and C10": "1 H at 1.08 to 1.09 Å and 2 C at 1.38 to 1.39 Å (C–C–C 119 to 121°)", "C2 and C7": "3 H at 1.09 Å and 1 C at 1.48 Å", "C3, C6 and C8": "1 N at 1.34 to 1.45 Å and 2 C at 1.38 to 1.48 Å", "C5": "1 O at 1.22 Å and 2 N at 1.37 and 1.40 Å", "H1, H2, H4, H5, H6, H7, H8 and H9": "1 C at 1.08 to 1.09 Å", "H3": "1 N at 1.06 Å, facing 1 Cl at 1.96 Å (N–H···Cl 175°)", "O": "1 C at 1.22 Å", "N1": "1 H at 1.06 Å and 2 C at 1.34 and 1.37 Å (C–N–C 125°)", "N2": "3 C (1 at 1.36, 1 at 1.40 and 1 at 1.45 Å)", "Cl": "1 H at 1.96 Å"}, "lowest_mixture_of_other_formulas": [{"formula": "C", "share_of_atoms": 0.379}, {"formula": "NH3·H2O", "space_group": "Pbca", "share_of_atoms": 0.241, "formation_energy_eV_per_atom": -0.675}, {"formula": "NH4Cl", "space_group": "P-43m", "share_of_atoms": 0.207, "formation_energy_eV_per_atom": -0.706, "structure_is_from": "the Materials Project"}, {"formula": "CH4", "space_group": "I-43m", "share_of_atoms": 0.172, "formation_energy_eV_per_atom": -0.258, "structure_is_from": "the Materials Project"}], "energy_above_that_mixture_meV_per_atom": 173}, "measured": ["Measured at 296 K: a = 6.801 Å, b = 12.199 Å and c = 7.327 Å (New Journal of Chemistry, 2001; COD 7052519). The relaxed volume is 5.6% smaller. In the measured cell, the relaxed fractional coordinates put the farthest atom 0.47 Å from its measured place."], "notes_on_the_results": {"notes": ["DFT reaches this structure both by itself and after a learned potential has taken the relaxation's first steps. No distortion of lower symmetry was looked for, except any that an order of spins or orbitals brings, so the crystal may be unstable against one.", "The crystal's relaxation moved far from the starting structure.", "Its volume ends 6% smaller than in the measured structure from which it began. The calculation leaves out thermal and zero-point expansion.", "The strongest bonds, judged by their lengths, form separate C₁₂H₁₃ON₂ groups and single Cl atoms, and the shortest contact between those is H–Cl at 1.96 Å. Between atoms other than H it is N–Cl at 3.01 Å.", "No moments survive from a start with parallel spins.", "The band gap is indirect, from the zone-boundary point k = (0, 0.5, 0) to Γ. At their nearest, the two edges' k-points lie 0.26 Å⁻¹ apart. The least direct gap lies at Γ. Here k is in the reciprocal axes of the conventional cell."]}, "run_times": {"relaxation_and_ground_state": ["The learned potential PET-MAD, first guess at the structure, which DFT may not use (58 atoms): 26 s on 4 vCPUs (Intel Xeon).", "r²SCAN+rVV10 single point, 2 runs (58 atoms, 18 k-points, spin-polarised): 18 to 24 s each on 16 vCPUs.", "r²SCAN+rVV10 relaxation, 3 runs (58 atoms): from 22 s (12 k-points, 10 steps) to 36 s (72 k-points, 2 steps) on 16 vCPUs (Intel Xeon), summing to 86 s.", "r²SCAN+rVV10 single point with band energies, 2 runs (58 atoms, 18 k-points): 10 s (bands at 8 k-points) and 27 s (bands at 48 k-points) on 16 vCPUs.", "Together these used 46 vCPU-minutes."]}}